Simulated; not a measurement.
{"formula": "C11H11Br2N2Sb", "space_group": "P2_1/m", "property": "effective masses", "method": {"name": "r²SCAN+rVV10 without spin–orbit coupling or phonons, as the bare bands' conductivity masses, averaged over each edge's carriers at 300 K", "program": "The DFT code and BoltzTraP2 26.3.1"}, "notes": ["A carrier's mass is the harmonic mean over directions.", "The distance to the next band is the least at one k-point, among the states within 0.1 eV of the edge.", "A density-of-states mass gives the effective density of states at 300 K, and can lie under the conductivity mass where a band isn't parabolic.", "Spin–orbit coupling on its heavy atoms can change the masses markedly.", "Coordinates of k are in the reciprocal axes of the conventional cell.", "The remaining notes are on the crystal's structure and ground state.", "In a crystal of molecules, the gap in r²SCAN+rVV10 was typically 35 to 45% narrower than by G₀W₀ in our tests."], "caution": "Some of these results are doubtful; see the notes after them.", "structure": {"cell": {"a": 5.639, "b": 16.418, "c": 6.989, "beta": 97.15}, "sites": [["N", "4f", 0.1374, 0.1683, 0.1591], ["H", "2e", 0.1397, 0.25, 0.628], ["H", "4f", 0.0169, 0.5274, 0.2425], ["H", "4f", 0.0384, 0.6955, 0.2208], ["H", "4f", 0.291, 0.0611, 0.0814], ["H", "4f", 0.2969, 0.5391, 0.5856], ["H", "4f", 0.3138, 0.6885, 0.5717], ["C", "2e", 0.0682, 0.25, 0.7652], ["C", "4f", 0.0001, 0.5382, 0.7518], ["C", "4f", 0.0266, 0.7052, 0.7461], ["C", "4f", 0.1533, 0.0869, 0.1586], ["C", "4f", 0.1729, 0.5753, 0.6564], ["C", "4f", 0.1845, 0.6595, 0.6514], ["Sb", "2e", 0.3733, 0.25, 0.9793], ["Br", "4f", 0.4895, 0.6125, 0.2244]], "relaxed_in": "r²SCAN+rVV10", "starting_structure": "a measured one from the Crystallography Open Database"}, "values": {"electron_mass_mₑ": 2.3, "electron_masses_by_direction_mₑ": {"along b": 0.94, "at 3° from the normal to the ab plane": 5.2, "at 3° from a": 16}, "electron_density_of_states_mass_mₑ": 3.9, "effective_density_of_conduction_states_at_300_K_per_cm3": 1.9e+20, "conduction_bottom_at": "zone-boundary point k = (0.5, 0, −0.5)", "distance_to_the_next_conduction_band_eV": 0.07, "hole_mass_mₑ": 8.0, "hole_masses_by_direction_mₑ": {"along b": 4.3, "at 14° from a": 9.9, "at 14° from the normal to the ab plane": 25}, "hole_density_of_states_mass_mₑ": 5.7, "effective_density_of_valence_states_at_300_K_per_cm3": 3.4e+20, "valence_top_at": "zone-boundary point k = (0, 0, 0.5)", "distance_to_the_next_valence_band_eV": 0.0}, "ground_state": {"method": "r²SCAN+rVV10", "program": "dft", "energy_above_hull_meV_per_atom": 211, "magnetic_order": "none"}, "notes_on_the_results": {"on_the_method": {"known_error": "We have no test on crystals of molecules or on bands as narrow as its holes', whose masses depend strongly on the functional, and whose real carriers often hop as small polarons."}}, "run_times": {"this_property": ["r²SCAN+rVV10 single point with band energies, 7 runs (54 atoms, 16 k-points): from 14 s (bands at 39 k-points) to 40 s (bands at 320 k-points) on 16 vCPUs, summing to 3.3 min.", "BoltzTraP2, band interpolation and Boltzmann transport (54 atoms, 4 bands, 739 irreducible k-points): 18 s on 4 vCPUs (AMD EPYC).", "Together these used 55 vCPU-minutes."]}}